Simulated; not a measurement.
{"formula": "Ti4VCo3", "space_group": "Pmmm", "property": "magnetic moments under pressure", "method": {"name": "r²SCAN, from cells of slightly less and more volume with the shape and atoms relaxed, at 0 K", "program": "dft", "known_error": "In our tests of r²SCAN on three strongly magnetic metals, the net moment's fall with pressure was within 12% of the measured one in two of them, but three times too small in YFe₂, and in 29 crystals whose d ln m/d ln V was 1 or more, another meta-GGA found no magnetic order in half, and typically differed by a factor of two in the rest."}, "notes": ["The remaining notes are on the crystal's structure and ground state.", "r²SCAN puts the magnetic metals Cr, Fe and Co too low in energy beside many of their compounds, so one that has been made can seem unstable, most of all where that element is among its competing phases.", "r²SCAN can give a metal moments that are too large, or that the real one lacks, and can choose the wrong order."], "values": {"log_moment_slope_with_log_volume": 2.07, "hydrostatic_bulk_modulus_GPa": 140}, "structure": {"cell": {"a": 3.042, "b": 4.26, "c": 8.568}, "sites": [["Ti", "1a", 0, 0, 0], ["Ti", "1c", 0, 0, 0.5], ["Ti", "2r", 0, 0.5, 0.2583], ["V", "1f", 0.5, 0.5, 0], ["Co", "1h", 0.5, 0.5, 0.5], ["Co", "2s", 0.5, 0, 0.2521]], "relaxed_in": "r²SCAN", "starting_structure": "a calculated one from the Alexandria database"}, "ground_state": {"method": "r²SCAN", "program": "dft", "energy_above_hull_meV_per_atom": 32, "magnetic_order": "ferrimagnetic"}, "notes_on_the_results": {"notes": ["With 2% less and more volume (steps of 0.02 in ln V), and the shape and atoms relaxed, in the same magnetic order, the pressure changes by +2.90 and −2.71 GPa, which is a bulk modulus of 140 GPa. Each 1% of volume changes a by 0.35%, b by 0.32% and c by 0.33%.", "The integral of the spin density's size, which is 1.01 μB per atom, changes by −4.25% when squeezed and by +4.04% when stretched, so d ln m/d ln V is 2.07."]}, "run_times": {"this_property": ["r²SCAN relaxation in a fixed cell, 6 runs (8 atoms, 800 k-points, spin-polarised): from 14 s (2 steps) to 52 s (3 steps) on 16 vCPUs, summing to 2.8 min."]}}